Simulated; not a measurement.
{"formula": "Zr2Ti2C3", "space_group": "C2/m", "property": "phonon-limited electrical resistivity", "method": {"name": "Harmonic phonons and their coupling to the electrons by linear response in r²SCAN, without spin–orbit coupling, and then the Boltzmann equation, whose result our own script scales to the converged plasma energy", "program": "dft", "known_error": "In our tests it gave 0.35 to 1.6 times the measured resistivities of 37 compounds, and typically 0.85 times."}, "notes": ["The mesh of phonons stands for a supercell 13 Å wide. The electrons' smearing of 0.4 eV, with which the phonons were calculated, can hide a weak charge-density wave. For the sums over the Fermi surface, the phonons and their coupling were interpolated onto a much denser mesh.", "The resistivity that is given without an axis is the inverse of the conductivity's mean over directions, the mean free path is a mean too, and the plasma energy a root mean square.", "In our tests on 20 superconductors, λ in r²SCAN was typically 1.5 times the value inferred from experiment."], "caution": "Some of these results are doubtful; see the notes after them.", "structure": {"cell": {"a": 10.86, "b": 3.256, "c": 5.478, "beta": 104.39}, "sites": [["Zr", "4i", 0.3814, 0, 0.1364], ["Ti", "4i", 0.1438, 0, 0.3528], ["C", "2a", 0, 0, 0], ["C", "4i", 0.2504, 0, 0.7373]], "relaxed_in": "r²SCAN", "starting_structure": "a calculated one from the Alexandria database"}, "values": {"resistivity_300K_microohm_cm": 23, "principal_resistivity_300K_microohm_cm": [16, 23, 51], "directions_of_principal_resistivity": ["at 2° to a", "along b", "at 13° to c"], "resistivity_rise_300K_percent_per_K": 0.48, "resistivity_77K_microohm_cm": 1.4, "resistivity_of_8nm_wire_along_best_of_three_axes_300K_microohm_cm": 26, "current_weighted_mean_free_path_300K_nm": 7.9, "drude_lifetime_300K_fs": 18, "electronic_thermal_conductivity_by_wiedemann_franz_300K_W_per_m_K": 31, "plasma_energy_eV": 3.5, "principal_plasma_energy_eV": [2.2, 3.4, 4.4], "directions_of_principal_plasma_energy": ["at 15° to c", "along b", "at 1° to a"], "root_mean_square_fermi_speed_1e6_m_per_s": 0.4, "states_of_both_spins_at_fermi_level_per_eV_per_atom": 0.37, "electron_phonon_coupling_lambda": 0.28, "transport_electron_phonon_coupling": 0.31, "phonon_energy_below_which_half_of_the_transport_coupling_lies_meV": 36, "phonon_energy_below_which_half_of_the_resistivity_at_77K_lies_meV": 24}, "ground_state": {"method": "r²SCAN", "program": "dft", "energy_above_hull_meV_per_atom": 15, "magnetic_order": "none"}, "notes_on_the_results": {"notes": ["In μΩ cm, the resistivity is 1207 times the transport coupling, λ_tr, over the square of the plasma energy in eV, times 0.77 for how fully 300 K excites the phonons, and times 0.95 for the rest: the current favours the states that scatter least, and the bands change within kT of the Fermi level. The rise with temperature and the value at 77 K are by Ziman's formula, which at 77 K lay 10 to 80% above the full Boltzmann equation in our tests.", "The wire is a square one along a, the best of three directions at right angles, whose walls scatter every electron diffusely. Wires in other directions may differ: in our two tests on cubic metals, they gave up to 7% more in NiAl, and about twice as much in ReO₃.", "The mean free path isn't scaled to the converged plasma energy, and its convergence with the mesh for the Fermi surface wasn't checked. With an eighth of the points on the mesh for the Fermi surface, the resistivity comes out within 1%, and the wire's differs by 1%. The full mesh's density of states is within 3% of the converged one. The phonons' own mesh wasn't refined. At q = (0, 0, 0.5), q = (0.5, 0.5, 0) and q = (1, 0, −0.5) in the reciprocal axes of the cell that is given, where a distortion would double the primitive cell, the phonons are merely interpolated, so an instability there could be missed."]}, "run_times": {"this_property": ["r²SCAN single point (7 atoms, 120 k-points): 10 s on 4 vCPUs (Intel Xeon).", "r²SCAN single point (7 atoms, 972 k-points): 10 s on 16 vCPUs (Intel Xeon).", "r²SCAN relaxation (7 atoms, 432 k-points, 3 steps): 10 s on 16 vCPUs (Intel Xeon).", "r²SCAN DFPT electron–phonon coupling with its ground state, Boltzmann resistivity and Eliashberg equations (7 atoms, 432 k-points, 16-point q-mesh, 8,192-point fine k- and q-mesh): 44 min on 60 vCPUs (Intel Xeon).", "Together these used 44 vCPU-hours."]}}